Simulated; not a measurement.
{"formula": "NbNiIr2", "space_group": "P4/mmm", "property": "Bader charges", "method": {"name": "r²SCAN, with Bader's analysis of the density", "program": "our DFT code", "known_error": "In our tests on over 100 crystals, our DFT code's and VASP's mean charges of an element differed by 0.01 e in the median, and by about 0.3 e at most, in perchlorates, where our DFT code's match a calculation with all the electrons."}, "notes": ["A Bader charge is not an oxidation state: in a salt it's usually smaller, and in an alloy it also counts how the atoms share the space.", "Our own script averages the atoms' charges, and gives any maximum of the density on a bond between two like atoms of a non-metal or metalloid to those atoms.", "Electrons between the atoms, as in an electride, count as an atom's unless the density has a maximum there.", "The values leave out spin–orbit coupling.", "The remaining notes are on the crystal's structure and ground state.", "r²SCAN can give a metal moments that are too large, or that the real one lacks, and can choose the wrong order."], "structure": {"cell": {"a": 3.89, "c": 3.719}, "sites": [["Nb", "1a", 0, 0, 0], ["Ni", "1c", 0.5, 0.5, 0], ["Ir", "2e", 0, 0.5, 0.5]], "relaxed_in": "r²SCAN", "starting_structure": "a calculated one from the Alexandria database"}, "values": {"mean_charges_e": {"Nb": 1.59, "Ni": 0.02, "Ir": -0.8}, "mean_basin_volumes_Å3": {"Nb": 11.3, "Ni": 10.8, "Ir": 17.1}}, "ground_state": {"method": "r²SCAN", "program": "our DFT code", "energy_above_hull_meV_per_atom": 51, "magnetic_order": "ferromagnetic"}, "run_times": {"this_property": ["Our DFT code, r²SCAN single point with Bader charges (4 atoms, 3,718 k-points, spin-polarised): 56 s on 4 vCPUs (AMD EPYC)."]}}